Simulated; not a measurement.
{"formula": "Sr2Pd5Cu2Bi", "space_group": "P4/mbm", "property": "electric field gradients and quadrupole couplings", "method": {"name": "r²SCAN", "program": "our DFT code", "known_error": "In our tests on 74 crystals, 83 quadrupole couplings of various elements lay typically 10% from the measured ones, and within 25% four times in five, though small ones can be far off."}, "notes": ["The gradients are for atoms at rest. Vzz is the tensor's principal value of largest size. A coupling is the size of eQVzz/h, for the isotope's tabulated quadrupole moment Q (Stone, IAEA, INDC(NDS)-0833, 2021, and for Bi arXiv:2503.19488). A site's number counts its element's sites in the structure's order. The gradients are calculated with harder PAW data than usual, which can change the gradients at elements other than Bi by about a tenth.", "Spin–orbit coupling is left out, which can move the gradients at and beside Bi. In our tests it moved some heavy elements' by next to nothing, and Bi's in Bi₂Se₃ by over half."], "caution": "Some of these results are doubtful; see the notes after them.", "structure": {"cell": {"a": 9.877, "c": 3.857}, "sites": [["Sr", "4g", 0.176, 0.676, 0], ["Pd", "2c", 0, 0.5, 0.5], ["Pd", "8j", 0.0658, 0.217, 0.5], ["Cu", "4g", 0.379, 0.879, 0], ["Bi", "2a", 0, 0, 0]], "relaxed_in": "r²SCAN", "starting_structure": "a calculated one from the Alexandria database"}, "values": {"sites": {"Sr": {"Vzz_1e21_V_per_m2": -3.04, "asymmetry": 0.99, "isotope": "87Sr", "quadrupole_coupling_size_MHz": 22.4, "highest_NQR_line_MHz": 3.43}, "Pd1": {"Vzz_1e21_V_per_m2": -14.7, "asymmetry": 0.01, "isotope": "105Pd", "quadrupole_coupling_size_MHz": 235, "highest_NQR_line_MHz": 70.5}, "Pd2": {"Vzz_1e21_V_per_m2": -7.97, "asymmetry": 0.36, "isotope": "105Pd", "quadrupole_coupling_size_MHz": 127, "highest_NQR_line_MHz": 37.2}, "Cu": {"Vzz_1e21_V_per_m2": -6.1, "asymmetry": 0.46, "isotope": "63Cu", "quadrupole_coupling_size_MHz": 32.5, "highest_NQR_line_MHz": 16.8}, "Bi": {"Vzz_1e21_V_per_m2": 31.8, "asymmetry": 0.0, "Vzz_axis": "along c", "isotope": "209Bi", "quadrupole_coupling_size_MHz": 324, "highest_NQR_line_MHz": 54.1}}}, "ground_state": {"method": "r²SCAN", "program": "our DFT code", "energy_above_hull_meV_per_atom": 18, "magnetic_order": "none"}, "notes_on_the_results": {"notes": ["By Löwdin's projections, Bi's p orbital along the axis of Vzz holds 1.02 electrons, and the two across it 1.18 each on average. These counts move charge from anions to cations, so they compare only between sites with like neighbours, and to about 0.03 electron. In our tests an imbalance of under 0.2 electron followed the gradient poorly.", "The gradient at Pd1 and Pd2 is what is left of large parts that cancel. In our repeats of gradients over 0.3 × 10²¹ V/m² that passed our other checks, our DFT code's and VASP's sizes differed by over a quarter at 3 of 36 sites of Pd and 12 of 55 of Pt.", "At Sr, Pd1, Pd2 and Cu, a coarser mesh of k-points may change the gradient by up to a quarter, or by 0.04 × 10²¹ V/m² where it is small.", "Where the asymmetry is near 1, Vzz's sign and axis say little."]}, "run_times": {"this_property": ["Our DFT code, r²SCAN single point with electric field gradients, 2 runs (20 atoms, 800 eV cutoff): 68 s (252 k-points) and 2.7 min (500 k-points) on 16 vCPUs (Intel Xeon).", "Our DFT code, r²SCAN single point (20 atoms, 252 k-points): 16 s on 16 vCPUs (AMD EPYC).", "Together these used 65 vCPU-minutes."]}}